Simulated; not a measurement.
{"formula": "C10H9AgF3N3O3S", "space_group": "P-1", "property": "band gap", "method": {"name": "HSE06, without phonons or spin–orbit coupling, but for the values that name the coupling", "program": "dft", "known_error": "In our tests on crystals other than halides to which it gave 4 to 6 eV, HSE06 missed 14 measured band gaps by 0.4 eV on average, nearly always too narrow, and 28 edges of absorption by as much, either way."}, "notes": ["Coordinates of k are in the reciprocal axes of the conventional cell."], "structure": {"cell": {"a": 7.599, "b": 7.922, "c": 11.637, "alpha": 89.06, "beta": 97.56, "gamma": 110.47}, "sites": [["Ag", "2i", 0.1601, 0.413, 0.2271], ["C", "2i", 0.1067, 0.8019, 0.163], ["C", "2i", 0.154, -0.0064, 0.1806], ["C", "2i", 0.1576, 0.642, 0.5998], ["C", "2i", 0.1948, 0.7529, 0.0655], ["C", "2i", 0.2033, 0.1643, 0.5975], ["C", "2i", 0.249, 0.8655, 0.974], ["C", "2i", 0.2887, 0.5378, 0.9875], ["C", "2i", 0.3262, 0.706, 0.5446], ["C", "2i", 0.3265, 0.8095, 0.8868], ["C", "2i", 0.3463, 0.6418, 0.8933], ["O", "2i", 0.3202, 0.2219, 0.8189], ["O", "2i", 0.4844, 0.8651, 0.3036], ["O", "2i", 0.505, 0.563, 0.3162], ["N", "2i", 0.0227, 0.5935, 0.6444], ["N", "2i", 0.1903, 0.1464, 0.1941], ["N", "2i", 0.2148, 0.5912, 0.0724], ["H", "2i", 0.0484, 0.2593, 0.8517], ["H", "2i", 0.1546, 0.749, 0.2438], ["H", "2i", 0.234, 0.9965, 0.9706], ["H", "2i", 0.313, 0.8009, 0.478], ["H", "2i", 0.3037, 0.4068, 0.9967], ["H", "2i", 0.3721, 0.8977, 0.8159], ["H", "2i", 0.4056, 0.5913, 0.8276], ["H", "2i", 0.4477, 0.7738, 0.6094], ["H", "2i", 0.35, 0.5935, 0.5046], ["S", "2i", 0.4065, 0.2488, 0.7128], ["F", "2i", 0.0745, 0.2419, 0.6068], ["F", "2i", 0.1185, 0.9862, 0.6052], ["F", "2i", 0.2595, 0.1977, 0.4927]], "relaxed_in": "r²SCAN+rVV10", "starting_structure": "a measured one from the Crystallography Open Database"}, "values": {"band_gap_eV": 4.78, "gap_type": "direct", "valence_top_at": "zone-boundary point k = (−0.5, 0.5, 0.5)", "conduction_bottom_at": "zone-boundary point k = (−0.5, 0.5, 0.5)", "least_direct_gap_eV": 4.78, "band_gap_with_spin_orbit_eV": 4.74}, "ground_state": {"method": "r²SCAN+rVV10", "program": "dft", "energy_above_hull_meV_per_atom": 324, "band_gap_eV": 3.53, "magnetic_order": "none"}, "notes_on_the_results": {"notes": ["The valence bands are as high at the zone-boundary point k = (0, 0.5, −0.5), to within 0.01 eV.", "The gap with spin–orbit coupling is HSE06's, less the 0.04 eV that the coupling takes from the gap in r²SCAN on this structure.", "The remaining notes are on the crystal's structure and ground state.", "Its volume ends 7% smaller than in the measured structure from which it began. The calculation leaves out thermal and zero-point expansion."]}, "run_times": {"this_property": ["HSE06 single point with band energies (60 atoms, 12 k-points, bands at 6 k-points): 34 s on 32 vCPUs (AMD EPYC).", "r²SCAN single point, 2 runs (60 atoms): 10 s (18 k-points) and 24 s (75 k-points) on 16 vCPUs (AMD EPYC).", "r²SCAN single point with band energies, 2 runs (60 atoms, 18 k-points): 23 s (bands at 29 k-points) and 38 s (bands at 96 k-points) on 16 vCPUs (AMD EPYC).", "r²SCAN+SOC single point with band energies (60 atoms, 18 k-points, with a search for the band edges over many further k-points): 61 s on 16 vCPUs (AMD EPYC).", "Together these used 60 vCPU-minutes.", "Of these, the runs added for a study of the band edges with spin–orbit coupling (methods run: r²SCAN, r²SCAN+SOC) used 42 vCPU-minutes.", "A calculation may also rest on runs that weren't added for it."]}}